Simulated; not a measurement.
{"formula": "Ba3LuYS6", "space_group": "R-3c", "property": "refractive index and optical absorption", "method": {"name": "r²SCAN+rVV10 by independent particles, moved to HSE06's gap, without excitons, local fields, phonons or spin–orbit coupling", "program": "dft", "known_error": "In our tests on 54 crystals with direct gaps over 1.2 eV, it missed the refractive index measured below the gap by 3% on average, while Abbe numbers were about a quarter too high, and absorption near the edge was often only half the measured."}, "notes": ["The onsets share the error of HSE06's gap. In our tests on 150 semiconductors to which it gave 1 to 4 eV, HSE06 missed the measured gap by 0.3 eV on average, and was up to about 1 eV too narrow in ionic ones.", "Coordinates of k are in the reciprocal axes of the conventional cell.", "The remaining notes are on the crystal's structure and ground state.", "The gap in r²SCAN+rVV10 is typically 20 to 30% too narrow, by our tests."], "caution": "Some of these results are doubtful; see the notes after them.", "structure": {"cell": {"a": 12.149, "c": 13.929}, "sites": [["Ba", "18e", 0.3776, 0, 0.25], ["Lu", "6b", 0, 0, 0], ["Y", "6a", 0, 0, 0.25], ["S", "36f", 0.0245, 0.1821, 0.3822]], "relaxed_in": "r²SCAN+rVV10", "starting_structure": "a guess, made by putting other elements into another crystal's structure, and relaxing or resizing it with learned potentials"}, "values": {"refractive_index_at_long_wavelengths": 2.29, "electronic_permittivity": 5.23, "refractive_index_at_589_nm": 2.41, "refractive_index_at_589_nm_by_polarisation": {"across c": 2.35, "along c": 2.51}, "birefringence_at_long_wavelengths": 0.1, "birefringence_at_589_nm": 0.151, "abbe_number": 13, "onset_of_direct_absorption_at_1_per_μm_eV": 3.26, "onset_above_band_gap_eV": 0.06, "onset_of_direct_absorption_at_10_per_μm_eV": 3.32, "direct_absorption_at_589_nm_per_μm": 0, "efficiency_of_an_ideal_solar_cell_0.5_μm_thick_by_direct_absorption_percent": 2.4}, "ground_state": {"method": "r²SCAN+rVV10", "program": "dft", "energy_above_hull_meV_per_atom": 0, "magnetic_order": "none"}, "notes_on_the_results": {"notes": ["Every transition is moved up by 0.62 eV, which makes the least direct gap 3.26 eV, as in HSE06. The band gap in HSE06 is 3.20 eV, and without phonons nothing is absorbed between the two.", "The transition across r²SCAN+rVV10's least direct gap, at a point near k = (0.28, 0.28, 0), is weak: its Kane energy 2|p|²/m is 0.56 eV, as a mean over polarisations (0.24 across c and 1.2 along c). The first transition at that point whose mean Kane energy is 1 eV or more lies 1.34 eV higher. But absorption is strong just above that gap, so the transition across the least direct gap doesn't describe the edge.", "Up to 10 eV, the mean ε₂, smoothed by 0.1 eV, has peaks of 2.2 at 3.7 eV, 5.7 at 5.0 eV and 8.1 at 6.9 eV.", "Sunlight (AM1.5G) offers 1.1 mA/cm² above the band gap of 3.20 eV, of which a film 500 nm thick on a mirror, with no reflection at its front, absorbs 0.9 by direct transitions. With only the radiative loss of a perfect absorber with that gap, a film's efficiency would be 2.4%.", "Spin–orbit coupling, which is left out, narrows the band gap by 0.05 eV, and may move the onsets by as much."]}, "run_times": {"this_property": ["HSE06 single point with band energies (22 atoms, 3×3×3 k-mesh, bands at 4 k-points): 42 s on 16 vCPUs (AMD EPYC).", "r²SCAN+rVV10 single point with independent-particle optics (22 atoms, 32 k-points, 258 bands, k·p interpolation between the k-points): 3.1 min on 4 vCPUs (Intel Xeon).", "r²SCAN+rVV10 single point with independent-particle optics (22 atoms, 32 k-points, 1 k-point for the optics, 96 empty bands): 81 s on 4 vCPUs (Intel Xeon).", "Together these used 29 vCPU-minutes."]}}